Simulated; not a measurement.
{"formula": "YAuZn4", "space_group": "Cmcm", "property": "Mössbauer parameters", "of": {"nucleus": "197Au"}, "method": {"name": "r²SCAN", "program": "dft", "known_error": "Those of linear gold(I) were 11 to 38% too small, and those of square-planar gold(III) up to 1.9 mm/s off, most of all where the measured one is near zero."}, "notes": ["Spin–orbit coupling is left out, which can move the gradients at and beside Au. In our tests it moved some heavy elements' by next to nothing, and Bi's in Bi₂Se₃ by over half.", "The line was fitted to shifts from −1.47 to +2.45 mm/s, so one outside that range may be further off."], "structure": {"cell": {"a": 4.071, "b": 15.835, "c": 6.628}, "sites": [["Y", "4c", 0, 0.381, 0.25], ["Au", "4c", 0, 0.7361, 0.25], ["Zn", "4a", 0, 0, 0], ["Zn", "4c", 0, 0.5699, 0.25], ["Zn", "8f", 0, 0.1639, 0.0596]], "relaxed_in": "r²SCAN", "starting_structure": "a calculated one from the Alexandria database"}, "values": {"sites": {"Au": {"isomer_shift_mm_per_s": null, "quadrupole_splitting_mm_per_s": -1.99, "Vzz_1e21_V_per_m2": -18.3, "asymmetry": 0.39, "Vzz_axis": "along b (towards a neighbouring Zn)"}}}, "ground_state": {"method": "r²SCAN", "program": "dft", "energy_above_hull_meV_per_atom": 92, "magnetic_order": "none"}, "notes_on_the_results": {"notes": ["The parameters are for atoms at rest. Velocities are for the γ ray of 77.3 keV. The splitting has the sign of eQVzz, for the ground level's tabulated quadrupole moment Q of +547 mb (Stone, IAEA, INDC(NDS)-0833, 2021).", "At Au the isomer shift comes out as +4.66 mm/s.", "By Löwdin's projections in the DFT code, Au's d orbitals hold 9.72 electrons, and dxy + dx²−y² − (dxz + dyz)/2 − dz² is +0.03, with z along the axis of Vzz. These counts move charge from anions to cations, so they compare only between sites with like neighbours, and to about 0.03 electron. A positive imbalance makes Vzz more positive, but uneven p orbitals, which aren't counted, often outweigh it.", "The isomer shift is against a source in Pt, from the density at the nucleus by a straight line that is fitted to the measured shifts of 12 sites. It misses those by nearly a fifth of their range, so the shift isn't given as a value."]}, "run_times": {"this_property": ["r²SCAN single point with electric field gradients (12 atoms, 960 k-points): 59 s on 4 vCPUs (Intel Xeon).", "r²SCAN single point with electric field gradients on a coarser k-mesh as a check (12 atoms, 480 k-points): 16 s on 4 vCPUs (AMD EPYC).", "r²SCAN single point (12 atoms, 480 k-points): 22 s on 16 vCPUs (Intel Xeon).", "Together these used 11 vCPU-minutes."]}}